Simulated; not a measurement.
{"formula": "Sc2Mn3Ni", "space_group": "C2/m", "property": "orbital make-up of the electronic states", "method": {"name": "r²SCAN, with Löwdin's projections of the states", "program": "our DFT code", "known_error": "In our tests on 61 crystals, our DFT code and VASP agreed within 0.05 eV on a centre and 1 point on a share nine times in ten, but another choice of orbitals often changes a share by 10 to 60% of itself, and typically moves a centre by 0.1 eV, or by 0.3 for an early metal's d and 0.7 for a metal's p."}, "notes": ["Our DFT code projects the states on free atoms' orbitals, made orthogonal by Löwdin's method, and our own script averages over energy, so counts and shares are approximate.", "A shell's centre is the mean energy of the middle 80% of its filled states, over all its element's atoms, and its marks are the means around their 10% and 90% points. Its count includes its share of the bonds, so a formally empty shell has one too.", "Energies are from the Fermi level, and states are counted down to −12 eV, or −17 for Sc 3d. A shell may have gaps between its marks, so its centre is a mean and needn't be a level. Weight in a distant band can pull a mark far out, and the centre too.", "Densities of states are of both spins, and are converged to about 5%, except beside narrow peaks and in dips. Those at the Fermi level are averaged over about 0.1 eV, so beside a steep edge they take in its tail.", "The rest of the states lies in shells that aren't named, such as most elements' outer s, or in no orbital, as between the atoms. Most metals' empty p shells aren't projected on, so their neighbours' counts and shares take in part of that weight.", "The d shell of Sc is wide enough to take in part of the neighbours' states, so its weight in the filled states and at the Fermi level can be too high.", "The remaining notes are on the crystal's structure and ground state.", "A non-collinear magnetic order, of which none was calculated, may be lower.", "r²SCAN can give a metal moments that are too large, or that the real one lacks, and can choose the wrong order.", "r²SCAN's large moments on Mn made several metals' volumes over 5% too large in our tests."], "caution": "The crystal's structure or ground state is in some doubt; see the notes after the results.", "structure": {"cell": {"a": 8.989, "b": 5.065, "c": 5.122, "beta": 124.77}, "sites": [["Sc", "4i", 0.375, 0, 0.6223], ["Mn", "2a", 0, 0, 0], ["Mn", "4e", 0.25, 0.25, 0], ["Ni", "2c", 0, 0, 0.5]], "relaxed_in": "r²SCAN", "starting_structure": "a calculated one from the Alexandria database"}, "values": {"filled_shells": {"Sc 3d": {"electrons_per_atom": 1.9, "centre_eV": -1.6, "lower_mark_eV": -3.9, "upper_mark_eV": -0.2}, "Mn 3d": {"electrons_per_atom": 5.6, "centre_eV": -2.94, "lower_mark_eV": -4.0, "upper_mark_eV": -0.9}, "Ni 3d": {"electrons_per_atom": 8.8, "centre_eV": -2.03, "lower_mark_eV": -3.3, "upper_mark_eV": -1.2}}, "states_at_the_fermi_level_per_eV_per_atom": 0.89, "mean_states_per_eV_per_atom_in_ranges_from_the_fermi_level": {"−1.5 to 0 eV": 0.89, "−0.3 to 0 eV": 0.94, "0 to 0.3 eV": 0.82, "0 to 1.5 eV": 1.08}, "shares_at_the_fermi_level_percent": {"Mn 3d": 39, "Sc 3d": 32, "Ni 3d": 6, "the rest": 23}, "states_at_the_fermi_level_per_eV_per_atom_of_its_element": {"Sc 3d": 0.87, "Mn 3d": 0.7, "Ni 3d": 0.32}}, "ground_state": {"method": "r²SCAN", "program": "our DFT code", "energy_above_hull_meV_per_atom": 20, "magnetic_order": "antiferromagnetic"}, "notes_on_the_results": {"notes": ["Within 1.5 eV of the Fermi level the density of states, per eV and atom and averaged over about 0.1 eV, is highest (1.36) at +1.10 eV. Within 1.5 eV of the Fermi level it is lowest (0.73) at +0.35 eV.", "The remaining notes are on the crystal's structure and ground state.", "In its magnetic order, a distortion shifts atoms by up to 0.08 Å, which is averaged out in the structure that is given."]}, "run_times": {"this_property": ["Our DFT code, r²SCAN single point with density of states (12 atoms, 245 k-points, 1,521-point k-mesh for the density of states, spin-polarised): 1.9 min on 16 vCPUs (AMD EPYC)."]}}